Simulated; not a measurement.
{"formula": "VNi4Cu3", "space_group": "I4/mmm", "property": "orbital make-up of the electronic states", "method": {"name": "r²SCAN, with Löwdin's projections of the states", "program": "our DFT code", "known_error": "In our tests on 61 crystals, our DFT code and VASP agreed within 0.05 eV on a centre and 1 point on a share nine times in ten, but another choice of orbitals often changes a share by 10 to 60% of itself, and typically moves a centre by 0.1 eV, or by 0.3 for an early metal's d and 0.7 for a metal's p."}, "notes": ["Our DFT code projects the states on free atoms' orbitals, made orthogonal by Löwdin's method, and our own script averages over energy, so counts and shares are approximate.", "A shell's centre is the mean energy of the middle 80% of its filled states, over all its element's atoms, and its marks are the means around their 10% and 90% points. Its count includes its share of the bonds, so a formally empty shell has one too.", "Energies are from the Fermi level, and states are counted down to −12 eV, or −17 for V 3d. A shell may have gaps between its marks, so its centre is a mean and needn't be a level. Weight in a distant band can pull a mark far out, and the centre too.", "Densities of states are of both spins, and are converged to about 5%, except beside narrow peaks and in dips. Those at the Fermi level are averaged over about 0.1 eV, so beside a steep edge they take in its tail.", "The rest of the states lies in shells that aren't named, such as most elements' outer s, or in no orbital, as between the atoms. Most metals' empty p shells aren't projected on, so their neighbours' counts and shares take in part of that weight."], "values": {"filled_shells": {"V 3d": {"electrons_per_atom": 3.9, "centre_eV": -2.69, "lower_mark_eV": -4.9, "upper_mark_eV": -0.5}, "Ni 3d": {"electrons_per_atom": 8.9, "centre_eV": -1.96, "lower_mark_eV": -4.0, "upper_mark_eV": -0.7}, "Cu 3d": {"electrons_per_atom": 9.7, "centre_eV": -3.07, "lower_mark_eV": -4.5, "upper_mark_eV": -1.3}}, "states_at_the_fermi_level_per_eV_per_atom": 0.8, "mean_states_per_eV_per_atom_in_ranges_from_the_fermi_level": {"−1.5 to 0 eV": 1.65, "−0.3 to 0 eV": 0.75, "0 to 0.3 eV": 0.58, "0 to 1.5 eV": 0.73}, "shares_at_the_fermi_level_percent": {"Ni 3d": 43, "V 3d": 20, "Cu 3d": 13, "the rest": 23}, "states_at_the_fermi_level_per_eV_per_atom_of_its_element": {"V 3d": 1.31, "Ni 3d": 0.7, "Cu 3d": 0.28}}, "structure": {"cell": {"a": 3.601, "c": 13.634}, "sites": [["V", "2a", 0, 0, 0], ["Ni", "8g", 0, 0.5, 0.1218], ["Cu", "2b", 0, 0, 0.5], ["Cu", "4e", 0, 0, 0.2523]], "relaxed_in": "r²SCAN", "starting_structure": "a calculated one from the Alexandria database"}, "ground_state": {"method": "r²SCAN", "program": "our DFT code", "energy_above_hull_meV_per_atom": 75, "magnetic_order": "none"}, "notes_on_the_results": {"notes": ["Within 1.5 eV of the Fermi level the density of states, per eV and atom and averaged over about 0.1 eV, is highest (2.50) at −1.35 eV. Within 1.5 eV of the Fermi level it is lowest (0.46) at +0.30 eV."]}, "run_times": {"this_property": ["Our DFT code, r²SCAN single point with density of states (8 atoms, 10×10×10 k-mesh, 19×19×19 k-mesh for the density of states): 17 s on 16 vCPUs (AMD EPYC)."]}}